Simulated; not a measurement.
{"series": "Responses to fields and strains: HfO2 with n Ce on cation sites, in a cell of 32 formula units, as a (001) film at 0% strain", "what_changes": "the number n", "about": "These values are gathered from the members' own records, and the series may have further members that aren't given here. A pair of members is compared in the methods that have both. The methods disagree on it if two put it in opposite orders, each by more than any stated margin, and it's otherwise too close to tell if one is within that margin. Signs are counted likewise. A percentage is null where the mean size is within the margin. Agreement between methods doesn't show that they're right.", "quantities": [{"quantity": "the polar phase's static permittivity normal to the film", "methods_and_checks": ["DFT, for one domain at 0 K, from structures that the learned potential PET-MAD proposed. Each functional has its own relaxations. Against measurements, the static permittivity of stress-free cells in r²SCAN+rVV10 had errors of −31 to +145% (8 values) in HfO2 and its alloys and −11 to +27% (6 values) in ZrO2 and its alloys."], "members": [{"member": "n = 0 (Hf32O64)", "r²SCAN+rVV10": 21.3, "r²SCAN": 22.0, "PBEsol": 22.2, "LDA": 20.9}, {"member": "n = 2 (Hf30Ce2O64)", "r²SCAN+rVV10": 22.9, "r²SCAN": 23.6, "PBEsol": 23.9, "LDA": 22.6}, {"member": "n = 4 (Hf28Ce4O64)", "r²SCAN+rVV10": 24.9, "r²SCAN": 25.6, "PBEsol": 26.1, "LDA": 24.7}], "agreement": {"margin": 0.2, "all methods": {"on_each_member's_sign": {"agree": 3, "disagree": 0}, "on_each_pair's_order": {"agree": 3, "disagree": 0}}, "r²SCAN against r²SCAN+rVV10": {"on_each_member's_sign": {"agree": 3, "disagree": 0}, "on_each_pair's_order": {"agree": 3, "disagree": 0}, "mean_difference": 0.7, "mean_absolute_difference_as_percent_of_the_mean_size": 3.0, "mean_absolute_difference_in_changes_between_members_as_percent_of_their_mean_size": 0.0}, "PBEsol against r²SCAN+rVV10": {"on_each_member's_sign": {"agree": 3, "disagree": 0}, "on_each_pair's_order": {"agree": 3, "disagree": 0}, "mean_difference": 1.03, "mean_absolute_difference_as_percent_of_the_mean_size": 4.5, "mean_absolute_difference_in_changes_between_members_as_percent_of_their_mean_size": 8.3}, "LDA against r²SCAN+rVV10": {"on_each_member's_sign": {"agree": 3, "disagree": 0}, "on_each_pair's_order": {"agree": 3, "disagree": 0}, "mean_difference": -0.3, "mean_absolute_difference_as_percent_of_the_mean_size": 1.3, "mean_absolute_difference_in_changes_between_members_as_percent_of_their_mean_size": 5.6}}}, {"quantity": "the polar phase's e33, in C/m²", "methods_and_checks": ["DFT, for one domain at 0 K, from structures that the learned potential PET-MAD proposed. Each functional has its own relaxations. Signs are for an axis along the polarisation, as counted from the fluorite structure. This quantity wasn't checked against measurements in HfO2 or ZrO2."], "members": [{"member": "n = 0 (Hf32O64)", "r²SCAN+rVV10": -1.4, "r²SCAN": -1.28, "PBEsol": -1.34, "LDA": -1.47}, {"member": "n = 2 (Hf30Ce2O64)", "r²SCAN+rVV10": -1.48, "r²SCAN": -1.35, "PBEsol": -1.41, "LDA": -1.55}, {"member": "n = 4 (Hf28Ce4O64)", "r²SCAN+rVV10": -1.56, "r²SCAN": -1.41, "PBEsol": -1.45, "LDA": -1.58}], "agreement": {"margin": 0.015, "all methods": {"on_each_member's_sign": {"agree": 3, "disagree": 0}, "on_each_pair's_order": {"agree": 3, "disagree": 0}}, "r²SCAN against r²SCAN+rVV10": {"on_each_member's_sign": {"agree": 3, "disagree": 0}, "on_each_pair's_order": {"agree": 3, "disagree": 0}, "mean_difference": 0.133, "mean_absolute_difference_as_percent_of_the_mean_size": 9.0, "mean_absolute_difference_in_changes_between_members_as_percent_of_their_mean_size": 18.8}, "PBEsol against r²SCAN+rVV10": {"on_each_member's_sign": {"agree": 3, "disagree": 0}, "on_each_pair's_order": {"agree": 3, "disagree": 0}, "mean_difference": 0.08, "mean_absolute_difference_as_percent_of_the_mean_size": 5.4, "mean_absolute_difference_in_changes_between_members_as_percent_of_their_mean_size": 31.3}, "LDA against r²SCAN+rVV10": {"on_each_member's_sign": {"agree": 3, "disagree": 0}, "on_each_pair's_order": {"agree": 3, "disagree": 0}, "mean_difference": -0.0533, "mean_absolute_difference_as_percent_of_the_mean_size": 3.6, "mean_absolute_difference_in_changes_between_members_as_percent_of_their_mean_size": 31.2}}}, {"quantity": "the polar phase's d33 with its plane clamped, in pm/V", "methods_and_checks": ["DFT, for one domain at 0 K, from structures that the learned potential PET-MAD proposed. Each functional has its own relaxations. Signs are for an axis along the polarisation, as counted from the fluorite structure. This quantity wasn't checked against measurements in HfO2 or ZrO2."], "members": [{"member": "n = 0 (Hf32O64)", "r²SCAN+rVV10": -3.42, "r²SCAN": -3.11, "PBEsol": -3.42, "LDA": -3.64}, {"member": "n = 2 (Hf30Ce2O64)", "r²SCAN+rVV10": -3.77, "r²SCAN": -3.4, "PBEsol": -3.73, "LDA": -3.98}, {"member": "n = 4 (Hf28Ce4O64)", "r²SCAN+rVV10": -4.04, "r²SCAN": -3.64, "PBEsol": -3.9, "LDA": -4.07}], "agreement": {"margin": 0.05, "all methods": {"on_each_member's_sign": {"agree": 3, "disagree": 0}, "on_each_pair's_order": {"agree": 3, "disagree": 0}}, "r²SCAN against r²SCAN+rVV10": {"on_each_member's_sign": {"agree": 3, "disagree": 0}, "on_each_pair's_order": {"agree": 3, "disagree": 0}, "mean_difference": 0.36, "mean_absolute_difference_as_percent_of_the_mean_size": 9.6, "mean_absolute_difference_in_changes_between_members_as_percent_of_their_mean_size": 14.5}, "PBEsol against r²SCAN+rVV10": {"on_each_member's_sign": {"agree": 3, "disagree": 0}, "on_each_pair's_order": {"agree": 3, "disagree": 0}, "mean_difference": 0.06, "mean_absolute_difference_as_percent_of_the_mean_size": 1.6, "mean_absolute_difference_in_changes_between_members_as_percent_of_their_mean_size": 22.6}, "LDA against r²SCAN+rVV10": {"on_each_member's_sign": {"agree": 3, "disagree": 0}, "on_each_pair's_order": {"agree": 3, "disagree": 0}, "mean_difference": -0.153, "mean_absolute_difference_as_percent_of_the_mean_size": 4.1, "mean_absolute_difference_in_changes_between_members_as_percent_of_their_mean_size": 30.6}}}, {"quantity": "the tetragonal phase's static permittivity normal to the film, with its fourfold axis in the film's plane", "methods_and_checks": ["DFT, for one domain at 0 K, from structures that the learned potential PET-MAD proposed. Each functional has its own relaxations. Against measurements, the static permittivity of stress-free cells in r²SCAN+rVV10 had errors of −31 to +145% (8 values) in HfO2 and its alloys and −11 to +27% (6 values) in ZrO2 and its alloys."], "members": [{"member": "n = 0 (Hf32O64)", "r²SCAN+rVV10": 127.6, "r²SCAN": 194.8, "PBEsol": 144.3, "LDA": 93.1}, {"member": "n = 2 (Hf30Ce2O64)", "note": "In r²SCAN the tetragonal cell has distorted with the cell's own period, and only 17% of the Hf and Zr that could have eight bonds keep them. That can halve its permittivity. The other methods are in a less distorted form.", "r²SCAN+rVV10": 121.8, "r²SCAN": 35.2, "PBEsol": 133.0, "LDA": 84.0}, {"member": "n = 4 (Hf28Ce4O64)", "note": "In every method the tetragonal cell has distorted with the cell's own period, and only 36% of the Hf and Zr that could have eight bonds keep them. That can halve its permittivity.", "r²SCAN+rVV10": 39.0, "r²SCAN": 42.0, "PBEsol": 41.9, "LDA": 41.3}], "agreement": {"margin": 0.9, "all methods": {"on_each_member's_sign": {"agree": 3, "disagree": 0}, "on_each_pair's_order": {"agree": 2, "disagree": 1}}, "r²SCAN against r²SCAN+rVV10": {"on_each_member's_sign": {"agree": 3, "disagree": 0}, "on_each_pair's_order": {"agree": 2, "disagree": 1}, "mean_difference": -5.47, "mean_absolute_difference_as_percent_of_the_mean_size": 54.4, "mean_absolute_difference_in_changes_between_members_as_percent_of_their_mean_size": 173.6}, "PBEsol against r²SCAN+rVV10": {"on_each_member's_sign": {"agree": 3, "disagree": 0}, "on_each_pair's_order": {"agree": 3, "disagree": 0}, "mean_difference": 10.3, "mean_absolute_difference_as_percent_of_the_mean_size": 10.7, "mean_absolute_difference_in_changes_between_members_as_percent_of_their_mean_size": 15.6}, "LDA against r²SCAN+rVV10": {"on_each_member's_sign": {"agree": 3, "disagree": 0}, "on_each_pair's_order": {"agree": 3, "disagree": 0}, "mean_difference": -23.3, "mean_absolute_difference_as_percent_of_the_mean_size": 25.9, "mean_absolute_difference_in_changes_between_members_as_percent_of_their_mean_size": 45.3}}}, {"quantity": "the monoclinic phase's static permittivity normal to the film, with its long axis (when stress-free) along the film's normal and its twofold axis in the film's plane", "methods_and_checks": ["DFT, for one domain at 0 K, from structures that the learned potential PET-MAD proposed. Each functional has its own relaxations. Against measurements, the static permittivity of stress-free cells in r²SCAN+rVV10 had errors of −31 to +145% (8 values) in HfO2 and its alloys and −11 to +27% (6 values) in ZrO2 and its alloys."], "members": [{"member": "n = 0 (Hf32O64)", "r²SCAN+rVV10": 14.5, "r²SCAN": 14.9, "PBEsol": 15.2, "LDA": 14.5}, {"member": "n = 2 (Hf30Ce2O64)", "r²SCAN+rVV10": 15.5, "r²SCAN": 15.9, "PBEsol": 16.2, "LDA": 15.4}, {"member": "n = 4 (Hf28Ce4O64)", "r²SCAN+rVV10": 16.6, "r²SCAN": 16.9, "PBEsol": 17.3, "LDA": 16.4}], "agreement": {"margin": 0.2, "all methods": {"on_each_member's_sign": {"agree": 3, "disagree": 0}, "on_each_pair's_order": {"agree": 3, "disagree": 0}}, "r²SCAN against r²SCAN+rVV10": {"on_each_member's_sign": {"agree": 3, "disagree": 0}, "on_each_pair's_order": {"agree": 3, "disagree": 0}, "mean_difference": 0.367, "mean_absolute_difference_as_percent_of_the_mean_size": 2.4, "mean_absolute_difference_in_changes_between_members_as_percent_of_their_mean_size": 4.8}, "PBEsol against r²SCAN+rVV10": {"on_each_member's_sign": {"agree": 3, "disagree": 0}, "on_each_pair's_order": {"agree": 3, "disagree": 0}, "mean_difference": 0.7, "mean_absolute_difference_as_percent_of_the_mean_size": 4.5, "mean_absolute_difference_in_changes_between_members_as_percent_of_their_mean_size": 0.0}, "LDA against r²SCAN+rVV10": {"on_each_member's_sign": {"agree": 3, "disagree": 0}, "on_each_pair's_order": {"agree": 3, "disagree": 0}, "mean_difference": -0.1, "mean_absolute_difference_as_percent_of_the_mean_size": 0.6, "mean_absolute_difference_in_changes_between_members_as_percent_of_their_mean_size": 9.5}}}]}